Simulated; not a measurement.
{"series": "Capture at the (+1/0) level of C on a cation's site, in several hosts", "what_changes": "the host", "about": "These values are gathered from the members' own records, and the series may have further members that aren't given here. A pair of members is compared in the methods that have both. The methods disagree on it if two put it in opposite orders, each by more than any stated margin, and it's otherwise too close to tell if one is within that margin. Signs are counted likewise. A percentage is null where the mean size is within the margin. Agreement between methods doesn't show that they're right.", "quantities": [{"quantity": "the level above the valence band, in eV", "methods_and_checks": ["DFT, in supercells of 120 to 224 sites, with the screened hybrid HSE06, r²SCAN with 1/ε∞ of exact exchange (DD-r²SCAN), the middle-range hybrid HISS and plain r²SCAN. Each has its own band edges and its own curves, along the line between the two charges' minima. A small v is a vacancy. HSE06's levels passed their lab check, missing 55 measured ones, mostly in Si, Ge and GaN, by 0.13 eV on average (10% of the gap), while HISS's and r²SCAN's failed it. HSE06's differences within a host missed by 0.14 eV, nearly their own mean size, its only three in oxides were about 0.4 eV too shallow, and no gate oxide or silicon nitride was checked."], "members": [{"member": "C_La in hexagonal La₂O₃", "note": "0 is never the stable charge.", "HSE06": 4.73, "DD-r²SCAN": 5.2, "HISS": 5.37, "r²SCAN": 3.94}, {"member": "C_B in bulk hexagonal BN", "note": "Its own record has further notes.", "HSE06": 3.62, "DD-r²SCAN": 4.17, "HISS": 4.04, "r²SCAN": 3.06}, {"member": "C_Al in wurtzite AlN", "note": "Its own record has further notes.", "HSE06": 3.91, "DD-r²SCAN": 4.19, "HISS": 4.25, "r²SCAN": 3.2}, {"member": "C_Si in β-Si₃N₄", "note": "Its own record has further notes. It's outside the gap in r²SCAN.", "HSE06": 0.45, "DD-r²SCAN": 1.17, "HISS": 1.02, "r²SCAN": 0.0}, {"member": "C_B in cubic BN", "note": "0 is never the stable charge.", "HSE06": 5.27, "DD-r²SCAN": 5.58, "HISS": 5.77, "r²SCAN": 4.53}, {"member": "C_Si in α-quartz SiO₂", "note": "Its own record has further notes.", "HSE06": 0.82, "DD-r²SCAN": 2.67, "HISS": 1.46, "r²SCAN": 0.08}, {"member": "C_Al in α-Al₂O₃", "HSE06": 4.75, "DD-r²SCAN": 5.69, "HISS": 5.34, "r²SCAN": 3.79}], "agreement": {"margin": 0.03, "all methods": {"on_each_member's_sign": {"agree": 6, "disagree": 0, "too_close_to_tell": 1}, "on_each_pair's_order": {"agree": 18, "disagree": 2, "too_close_to_tell": 1}}, "DD-r²SCAN against HSE06": {"on_each_member's_sign": {"agree": 7, "disagree": 0}, "on_each_pair's_order": {"agree": 18, "disagree": 1, "too_close_to_tell": 2}, "mean_difference": 0.731, "mean_absolute_difference_as_percent_of_the_mean_size": 21.7, "mean_absolute_difference_in_changes_between_members_as_percent_of_their_mean_size": 26.5}, "HISS against HSE06": {"on_each_member's_sign": {"agree": 7, "disagree": 0}, "on_each_pair's_order": {"agree": 20, "disagree": 0, "too_close_to_tell": 1}, "mean_difference": 0.529, "mean_absolute_difference_as_percent_of_the_mean_size": 15.7, "mean_absolute_difference_in_changes_between_members_as_percent_of_their_mean_size": 6.1}, "r²SCAN against HSE06": {"on_each_member's_sign": {"agree": 6, "disagree": 0, "too_close_to_tell": 1}, "on_each_pair's_order": {"agree": 20, "disagree": 0, "too_close_to_tell": 1}, "mean_difference": -0.707, "mean_absolute_difference_as_percent_of_the_mean_size": 21.0, "mean_absolute_difference_in_changes_between_members_as_percent_of_their_mean_size": 8.6}}}, {"quantity": "the mean of the two charges' relaxation energies, in eV", "methods_and_checks": ["DFT, in supercells of 120 to 224 sites, with the screened hybrid HSE06, r²SCAN with 1/ε∞ of exact exchange (DD-r²SCAN), the middle-range hybrid HISS and plain r²SCAN. Each has its own band edges and its own curves, along the line between the two charges' minima. A small v is a vacancy. These missed their lab check: 20 in HSE06, mostly in GaN, were too large by 0.17 eV on average (53% of their mean), as an offset and not a factor, though changes within a host were good to 28%."], "members": [{"member": "C_La in hexagonal La₂O₃", "note": "0 is never the stable charge. HSE06's, DD-r²SCAN's, HISS's and r²SCAN's rest on an extended curve.", "HSE06": 1.07, "DD-r²SCAN": 1.09, "HISS": 1.14, "r²SCAN": 0.93}, {"member": "C_B in bulk hexagonal BN", "note": "Its own record has further notes.", "DD-r²SCAN": 0.64, "r²SCAN": 0.49}, {"member": "C_Al in wurtzite AlN", "note": "Its own record has further notes. HSE06's, DD-r²SCAN's, HISS's and r²SCAN's rest on an extended curve."}, {"member": "C_Si in β-Si₃N₄", "note": "Its own record has further notes. HSE06's, DD-r²SCAN's, HISS's and r²SCAN's rest on an extended curve.", "HSE06": 1.46, "DD-r²SCAN": 1.55, "HISS": 1.65}, {"member": "C_B in cubic BN", "note": "0 is never the stable charge. HSE06's, DD-r²SCAN's, HISS's and r²SCAN's rest on an extended curve.", "HSE06": 2.0, "HISS": 2.45}, {"member": "C_Si in α-quartz SiO₂", "note": "Its own record has further notes. HSE06's, HISS's and r²SCAN's rest on an extended curve.", "HSE06": 2.54, "DD-r²SCAN": 2.81, "HISS": 2.92}, {"member": "C_Al in α-Al₂O₃", "HSE06": 1.99, "DD-r²SCAN": 2.17}]}, {"quantity": "the classical barrier to capturing an electron, in eV, where the level is in the gap and the curves give one under 2.5", "methods_and_checks": ["DFT, in supercells of 120 to 224 sites, with the screened hybrid HSE06, r²SCAN with 1/ε∞ of exact exchange (DD-r²SCAN), the middle-range hybrid HISS and plain r²SCAN. Each has its own band edges and its own curves, along the line between the two charges' minima. A small v is a vacancy. These missed their lab check: half of 16 in HSE06 were 0.12 to 2.3 eV where the measured activation energy is under 0.09, so a high one doesn't show that the real capture is slow."], "members": [{"member": "C_La in hexagonal La₂O₃", "note": "0 is never the stable charge. HSE06's, DD-r²SCAN's, HISS's and r²SCAN's rest on an extended curve.", "HSE06": 0.07, "DD-r²SCAN": 0.01, "HISS": 0.08}, {"member": "C_B in bulk hexagonal BN", "note": "Its own record has further notes. HSE06's is over 2.5."}, {"member": "C_Al in wurtzite AlN", "note": "Its own record has further notes. HSE06's, DD-r²SCAN's, HISS's and r²SCAN's rest on an extended curve.", "DD-r²SCAN": 0.03, "HISS": 0.09}, {"member": "C_Si in β-Si₃N₄", "note": "Its own record has further notes. HSE06's is not found, as the level stops moving."}, {"member": "C_B in cubic BN", "note": "0 is never the stable charge. HSE06's, DD-r²SCAN's, HISS's and r²SCAN's rest on an extended curve."}, {"member": "C_Si in α-quartz SiO₂", "note": "Its own record has further notes. HSE06's is not found, as the level stops moving."}, {"member": "C_Al in α-Al₂O₃"}]}, {"quantity": "the classical barrier to capturing a hole, in eV, where the level is in the gap and the curves give one under 2.5", "methods_and_checks": ["DFT, in supercells of 120 to 224 sites, with the screened hybrid HSE06, r²SCAN with 1/ε∞ of exact exchange (DD-r²SCAN), the middle-range hybrid HISS and plain r²SCAN. Each has its own band edges and its own curves, along the line between the two charges' minima. A small v is a vacancy. These missed their lab check: half of 16 in HSE06 were 0.12 to 2.3 eV where the measured activation energy is under 0.09, so a high one doesn't show that the real capture is slow."], "members": [{"member": "C_La in hexagonal La₂O₃", "note": "0 is never the stable charge. HSE06's is over 2.5."}, {"member": "C_B in bulk hexagonal BN", "note": "Its own record has further notes. HSE06's is over 2.5."}, {"member": "C_Al in wurtzite AlN", "note": "Its own record has further notes. HSE06's and r²SCAN's rest on an extended curve."}, {"member": "C_Si in β-Si₃N₄", "note": "Its own record has further notes. HSE06's, DD-r²SCAN's and HISS's rest on an extended curve.", "DD-r²SCAN": 0.04}, {"member": "C_B in cubic BN", "note": "0 is never the stable charge. HSE06's is over 2.5."}, {"member": "C_Si in α-quartz SiO₂", "note": "Its own record has further notes. HSE06's, DD-r²SCAN's, HISS's and r²SCAN's rest on an extended curve.", "DD-r²SCAN": 0.0}, {"member": "C_Al in α-Al₂O₃"}]}]}